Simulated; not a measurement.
{"formula": "YRhTe", "space_group": "F-43m", "property": "refractive index and optical absorption", "method": {"name": "r²SCAN by independent particles, moved to HSE06's gap, without excitons, local fields, phonons or spin–orbit coupling", "program": "dft", "known_error": "In our tests on 54 crystals with direct gaps over 1.2 eV, it missed the refractive index measured below the gap by 3% on average, while Abbe numbers were about a quarter too high, and absorption near the edge was often only half the measured."}, "notes": ["The onsets share the error of HSE06's gap. In our tests on 13 compounds of Ru, Rh or Os without moments, to which it gave under 2.3 eV, HSE06's gap was always wider than the measured one, by 0.35 eV on average."], "caution": "Some of these results are doubtful; see the notes after them.", "structure": {"cell": {"a": 6.501}, "sites": [["Y", "4a", 0, 0, 0], ["Rh", "4c", 0.25, 0.25, 0.25], ["Te", "4b", 0.5, 0.5, 0.5]], "relaxed_in": "r²SCAN", "starting_structure": "a calculated one from the Alexandria database"}, "values": {"refractive_index_at_long_wavelengths": 3.74, "electronic_permittivity": 14.0, "refractive_index_at_589_nm": 4.05, "abbe_number": null, "onset_of_direct_absorption_at_1_per_μm_eV": 0.94, "onset_above_band_gap_eV": 0.06, "onset_of_direct_absorption_at_10_per_μm_eV": 1.53, "direct_absorption_at_589_nm_per_μm": 22, "efficiency_of_an_ideal_solar_cell_0.5_μm_thick_by_direct_absorption_percent": 27.6}, "ground_state": {"method": "r²SCAN", "program": "dft", "energy_above_hull_meV_per_atom": 0, "magnetic_order": "none"}, "notes_on_the_results": {"notes": ["Every transition is moved up by 0.27 eV, which makes the least direct gap 0.89 eV, as in HSE06. That is also its band gap.", "The transition across r²SCAN's least direct gap, at Γ, is allowed: its Kane energy 2|p|²/m is 3.32 eV, as a mean over polarisations. That is summed over the 3 transitions within about 0.03 eV of the lowest.", "Up to 8 eV, the mean ε₂, smoothed, has peaks of 16 at 3.0 eV, 17 at 4.4 eV and 12 at 5.7 eV.", "Light of 589 nm lies above the direct gap, so the index there is the real part of a complex one, which we haven't tested and which can change fast with the wavelength. The index doesn't rise from 656 nm to 486, where it is 4.12 and 4.05, so it has no Abbe number.", "Sunlight (AM1.5G) offers 52.1 mA/cm² above the band gap of 0.89 eV, of which a film 500 nm thick on a mirror, with no reflection at its front, absorbs 50.1. With only the radiative loss of a perfect absorber with that gap, a film's efficiency would be 27.6%.", "Spin–orbit coupling, which is left out, narrows the least direct gap by 0.10 eV, and may move the onsets by as much.", "The remaining notes are on the crystal's structure and ground state.", "Without spin–orbit coupling, a narrow gap in r²SCAN of a compound of Sb, Te, Hg or Tl can be too wide as well as too narrow."]}, "run_times": {"this_property": ["HSE06 single point (3 atoms, 6×6×6 k-mesh): 9 s on 16 vCPUs (AMD EPYC).", "HSE06 single point (3 atoms, 6×6×6 k-mesh): 6 s on 16 vCPUs (AMD EPYC).", "r²SCAN single point with independent-particle optics, 2 runs (3 atoms, 8×8×8 k-mesh): 5 s (1 k-point for the optics, 16 empty bands) and 14 s (24 empty bands) on 4 vCPUs (AMD EPYC).", "Together these used 5.3 vCPU-minutes."]}}